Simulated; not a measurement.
{"formula": "Mg2AgBi", "space_group": "P4/mmm", "property": "relaxed structure and formation energy", "method": {"name": "r²SCAN", "program": "dft", "known_error": "On compounds other than oxides and halides in our tests, it missed measured formation enthalpies by 0.06 eV per atom and volumes by 1.6% on average. Its competing phases and elements may have used any of our builds. Put on one zero, their energies agreed within 0.13 meV per atom in nine of ten, but about one magnetic run in fifty ended in another state."}, "notes": ["A learned potential took the relaxation's first steps, and DFT finished it. No distortion of lower symmetry was looked for, except any that an order of spins or orbitals brings, so the crystal may be unstable against one.", "The values with spin–orbit coupling rest on a further run, with no atom moved. All the others leave it out. In our tests on four compounds of Pb, formation energies lay 0.12 eV per atom below measured enthalpies on average without the coupling, and 0.03 below with it.", "The hull is built from a list of measured and predicted phases of these elements, in the same method. Most of those were relaxed by a learned potential and then loosely by DFT, which in a few left the potential's cell as it was.", "In our tests the cohesive energies of 22 transition metals missed by 0.4 eV per atom on average, and a compound carries its elements' errors in proportion.", "Without spin–orbit coupling, which lowers free atoms of Tl, Pb, Bi and Po, the cohesive energy is too high.", "The states at the Fermi level are averaged over about 0.1 eV.", "The formation energy is relative to hcp Mg, fcc Ag and rhombohedral Bi.", "Our list of phases has no other structure of this formula, so none was compared."], "structure": {"cell": {"a": 4.599, "c": 4.174}, "sites": [["Mg", "2e", 0, 0.5, 0.5], ["Ag", "1a", 0, 0, 0], ["Bi", "1c", 0.5, 0.5, 0]], "relaxed_in": "r²SCAN", "before_relaxation": {"source": "a calculated one from the Alexandria database", "space_group": "P4/mmm", "cell": {"a": 4.616, "c": 4.283}, "sites": [["Mg", "2e", 0, 0.5, 0.5], ["Ag", "1a", 0, 0, 0], ["Bi", "1c", 0.5, 0.5, 0]]}}, "values": {"formation_energy_eV_per_atom": -0.112, "energy_above_hull_meV_per_atom": 150, "cohesive_energy_eV_per_atom": 2.25, "band_gap_eV": 0.0, "states_at_fermi_level_per_eV_per_atom": 0.27, "unenhanced_sommerfeld_coefficient_mJ_per_K2_per_mol_of_atoms": 0.63, "density_g_per_cm3": 6.87, "volume_Å3_per_atom": 22.07, "magnetic_order": "none", "formation_energy_with_spin_orbit_eV_per_atom": -0.09, "band_gap_with_spin_orbit_eV": 0.0, "states_at_fermi_level_with_spin_orbit_per_eV_per_atom": 0.29, "dimensions_of_bonding": 3, "is_polar": false, "nearest_neighbours_Å": {"Mg–Ag": 3.11, "Mg–Bi": 3.11}, "neighbours": {"Mg": "4 Ag at 3.11 Å, 4 Bi at 3.11 Å and 4 Mg at 3.25 Å [cuboctahedron]", "Ag": "8 Mg at 3.11 Å and 4 Bi at 3.25 Å [cuboctahedron]", "Bi": "8 Mg at 3.11 Å and 4 Ag at 3.25 Å [cuboctahedron]"}, "lowest_mixture_of_other_formulas": [{"formula": "Mg3Bi2", "space_group": "Ia-3", "share_of_atoms": 0.625, "formation_energy_eV_per_atom": -0.324, "structure_is_from": "the Materials Project"}, {"formula": "MgAg3", "space_group": "Cmcm", "share_of_atoms": 0.25, "formation_energy_eV_per_atom": -0.13, "structure_is_by_analogy": true}, {"formula": "MgAg", "space_group": "Pm-3m", "share_of_atoms": 0.125, "formation_energy_eV_per_atom": -0.211, "structure_is_from": "the Materials Project"}], "energy_above_that_mixture_meV_per_atom": 150}, "notes_on_the_results": {"notes": ["No moments survive from a start with parallel spins."]}, "run_times": {"relaxation_and_ground_state": ["The learned potential PET-MAD, first guess at the structure, which DFT may not use (4 atoms): 10 s on 4 vCPUs (AMD EPYC).", "r²SCAN single point, 3 runs (4 atoms): from 8 s (360 k-points, light settings) to 15 s (96 k-points, spin-polarised) on 4 vCPUs (Intel Xeon), summing to 35 s.", "r²SCAN relaxation (4 atoms, 384 k-points, 6 steps): 16 s on 4 vCPUs (Intel Xeon).", "r²SCAN relaxation (4 atoms, 2,200 k-points, 4 steps): 5 s on 16 vCPUs (AMD EPYC).", "r²SCAN single point with band energies (4 atoms, 490 k-points, bands at 229 k-points): 15 s on 4 vCPUs (Intel Xeon).", "r²SCAN single point with density of states (4 atoms, 2,000 k-points): 30 s on 4 vCPUs (Intel Xeon).", "r²SCAN+SOC single point with density of states (4 atoms, 2,000 k-points): 58 s on 16 vCPUs (Intel Xeon).", "Together these used 24 vCPU-minutes."]}}